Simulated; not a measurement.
{"material": "amorphous Ge₂₇In₁₈Se₅₅", "family": "selector and phase-change alloys", "design": {"base": "Se", "second": "In", "second_percent": 18, "third": "Ge", "third_percent": 27, "fourth": null, "fourth_percent": 0}, "nominal_atomic_percent": {"Ge": 27.0, "In": 18.0, "Se": 55.0}, "method": "One cell of this glass, which learned potentials quenched from the melt and DFT then relaxed. One cell's values scatter about the glass's. The melts were cooled under a load, which was chosen to bring six trial glasses near their measured densities. So fast a quench leaves more disorder than a real glass has, and the composition may really crystallise or unmix. VASP then calculated the cells in r²SCAN+rVV10 at one k-point, without spin. A cell counts as relaxed if no force is over 0.15 eV/Å. A learned potential proposes how the ions follow a strain or a field, and directions in which it slides are pinned. That can leave one cell's modulus a fifth too high. The moduli are Voigt's averages, an upper bound. Neighbours are counted within 0.4 Å of the sum of their covalent radii but not across four-membered rings, and their means are over the atoms. The mean bond length averages each kind of bond's median. The formation energy is from the elements' crystals and molecules, whose runs had their own cutoff and k-meshes, with no correction. The electrons' responses are plain r²SCAN's. The spectrum is of independent electrons on a finer mesh, with the empty bands raised by HSE06's shift. Tauc's line is fitted where α is 100,000 to 400,000 per cm. The index is at 1550 nm, from that spectrum alone. The index leaves out the defects' absorption, below the Tauc gap or under 0.25 eV in r²SCAN. A nearly gapless cell's index can be a fifth from the others'.", "check_against_measurements": {"summary": "Against measurements on chalcogenide films and glasses, this method's mean error, and its root-mean-square error in a change, were: density 3% low and 4% (32 cases, and 1 with no value); Young's modulus 14% low and 20% (32 cases); index 7% high and 11% (18 cases); dielectric constant κ 4% high and 24% (8 cases, and 2 with no value); Tauc gap 22% low and 29% (27 cases). Over amorphous materials of all sorts, they were 1% high and 2% for 50 bond lengths, and 1% high and 13% for 53 coordination numbers. Between like materials the Tauc gap did no better than predicting no change. There were too few cases to judge dielectric constant κ. No formation energy or thermal conductivity was compared.", "properties": {"density": {"bar": "met", "least_change_taken_as_resolved": "10%"}, "Young's modulus": {"bar": "missed, with an error in a change of 20%, against a bar of 13% and 44% for predicting no change", "least_change_taken_as_resolved": "22%"}, "refractive index": {"bar": "missed, with an error in a change of 11%, against a bar of 3.5% and 22% for predicting no change", "least_change_taken_as_resolved": "13%"}, "mean bond length": {"bar": "missed, with an error in a change of 2.7% among films, against a bar of 2% and 22% for predicting no change", "least_change_taken_as_resolved": "4%"}, "mean coordination number": {"bar": "missed, with an error in a change of 13% (15% among films), against a bar of 10% and 69% for predicting no change", "least_change_taken_as_resolved": "17%"}}, "failed": {"Tauc gap, between like materials": "an error in a change of 29%, against a bar of 9% and 24% for predicting no change"}}, "atoms_in_the_cell": {"Ge": 27, "In": 18, "Se": 55}, "density_g_per_cm3": 5.036, "youngs_modulus_gpa": 25.932, "mean_coordination": 3.1, "mean_bond_length_angstrom": 2.584, "formation_energy_ev_per_atom": -0.311, "static_dielectric_constant": 18.18, "refractive_index": 3.133, "tauc_gap_ev": 0.935, "bulk_modulus_gpa": 22.112, "shear_modulus_gpa": 9.939, "electronic_dielectric_constant": 9.145, "hse06_gap_between_levels_at_gamma_ev": 1.173, "failures": [], "structure_from_the_learned_potential": {"cubic_cell_side_angstrom": 13.892, "positions_angstrom": {"Ge": [[3.209, 11.689, 12.136], [13.508, 8.185, 5.116], [8.357, 12.091, 12.307], [3.491, 11.849, 0.663], [6.589, 2.832, 5.471], [1.958, 4.248, 7.553], [11.637, 2.118, 10.025], [1.338, 10.428, 11.119], [1.498, 11.539, 4.282], [9.681, 11.15, 2.191], [6.835, 0.323, 6.425], [7.56, 2.556, 9.379], [12.675, 8.174, 11.966], [7.299, 8.157, 11.027], [6.166, 5.209, 4.525], [12.302, 6.55, 3.65], [10.403, 0.522, 0.815], [3.111, 8.149, 6.532], [2.75, 3.051, 3.737], [12.809, 6.933, 1.206], [11.085, 13.029, 7.07], [4.941, 4.58, 1.458], [11.879, 10.14, 5.492], [6.566, 10.315, 0.297], [4.769, 4.74, 11.988], [5.501, 1.886, 1.866], [3.923, 10.537, 6.792]], "In": [[1.362, 6.345, 9.008], [10.423, 8.968, 8.959], [13.488, 10.059, 1.253], [12.316, 3.046, 0.102], [5.403, 12.273, 9.366], [9.958, 2.688, 6.412], [11.77, 11.889, 10.874], [1.482, 5.763, 12.641], [13.837, 2.074, 6.082], [5.339, 6.096, 8.249], [9.176, 8.01, 1.132], [1.014, 0.53, 13.464], [10.066, 5.223, 9.219], [9.543, 4.279, 2.639], [4.614, 8.947, 3.799], [2.826, 0.264, 7.096], [5.283, 0.719, 12.519], [9.127, 7.624, 5.885]], "Se": [[6.248, 3.127, 12.842], [4.302, 4.009, 7.187], [9.324, 11.239, 10.118], [8.712, 0.837, 7.988], [13.142, 11.624, 6.848], [6.502, 7.206, 6.005], [6.232, 10.731, 7.437], [3.968, 11.703, 4.688], [1.69, 0.611, 4.816], [4.019, 6.259, 13.698], [9.597, 3.045, 10.893], [4.223, 9.63, 1.048], [9.633, 10.153, 6.593], [8.53, 2.267, 4.123], [1.584, 12.421, 1.888], [7.479, 5.871, 2.602], [11.529, 4.386, 4.291], [10.379, 7.993, 3.624], [11.131, 6.889, 7.352], [13.36, 6.044, 10.788], [2.763, 4.071, 11.013], [11.97, 3.597, 8.187], [11.543, 11.637, 3.627], [12.78, 9.602, 9.831], [1.36, 8.946, 3.665], [3.197, 2.606, 1.147], [8.174, 4.414, 7.582], [5.135, 0.794, 8.175], [3.968, 5.577, 3.598], [1.187, 8.553, 12.838], [11.67, 0.945, 5.376], [4.83, 1.616, 4.224], [12.566, 0.875, 1.641], [12.357, 13.874, 9.134], [0.247, 4.8, 0.911], [3.566, 7.857, 9.07], [13.335, 2.402, 11.675], [7.134, 13.809, 10.906], [3.093, 0.09, 11.344], [2.654, 11.871, 8.373], [7.028, 7.888, 13.488], [10.656, 5.933, 0.491], [9.662, 2.778, 0.413], [6.517, 5.705, 10.57], [0.736, 8.339, 7.247], [5.206, 10.632, 11.439], [7.717, 9.896, 2.751], [10.339, 13.706, 12.442], [5.422, 13.317, 0.97], [1.271, 2.061, 8.412], [8.733, 13.316, 2.02], [9.676, 7.257, 10.872], [10.451, 10.157, 0.194], [13.74, 11.854, 12.573], [0.752, 4.495, 5.518]]}}, "structure_relaxed_by_dft": {"cubic_cell_side_angstrom": 14.028, "positions_angstrom": {"Ge": [[3.226, 11.803, 12.319], [13.64, 8.25, 5.149], [8.415, 12.163, 12.351], [3.553, 12.008, 0.709], [6.659, 2.845, 5.48], [1.996, 4.277, 7.6], [11.755, 2.164, 10.087], [1.288, 10.587, 11.325], [1.53, 11.685, 4.334], [9.784, 11.261, 2.244], [6.909, 0.344, 6.53], [7.631, 2.571, 9.471], [12.781, 8.266, 12.056], [7.305, 8.232, 11.193], [6.252, 5.262, 4.632], [12.432, 6.583, 3.693], [10.474, 0.508, 0.794], [3.114, 8.207, 6.545], [2.833, 3.113, 3.67], [12.929, 6.939, 1.203], [11.174, 13.143, 7.18], [5.084, 4.684, 1.419], [11.946, 10.176, 5.567], [6.658, 10.395, 0.337], [4.78, 4.802, 12.063], [5.684, 1.987, 1.835], [3.963, 10.635, 6.824]], "In": [[1.388, 6.372, 9.084], [10.53, 9.107, 9.054], [13.609, 10.069, 1.293], [12.423, 3.029, 0.043], [5.35, 12.389, 9.514], [10.059, 2.72, 6.478], [11.911, 12.044, 11.001], [1.461, 5.819, 12.744], [13.999, 2.061, 6.139], [5.333, 6.176, 8.343], [9.268, 8.121, 1.191], [1.087, 0.651, 13.637], [10.144, 5.271, 9.279], [9.672, 4.329, 2.66], [4.747, 9.072, 3.835], [2.885, 0.248, 7.161], [5.321, 0.727, 12.623], [9.202, 7.677, 5.96]], "Se": [[6.273, 3.167, 12.913], [4.352, 4.055, 7.249], [9.465, 11.438, 10.146], [8.81, 0.84, 8.074], [13.192, 11.702, 6.919], [6.55, 7.28, 6.134], [6.251, 10.879, 7.534], [4.033, 11.827, 4.707], [1.689, 0.519, 4.898], [4.016, 6.329, 13.741], [9.704, 3.077, 10.957], [4.303, 9.785, 1.1], [9.69, 10.218, 6.673], [8.632, 2.313, 4.162], [1.577, 12.446, 1.889], [7.618, 5.964, 2.785], [11.676, 4.413, 4.334], [10.493, 8.031, 3.692], [11.224, 6.963, 7.442], [13.486, 6.124, 10.874], [2.77, 4.14, 11.083], [12.098, 3.665, 8.263], [11.62, 11.722, 3.73], [12.919, 9.718, 9.928], [1.387, 8.952, 3.736], [3.369, 2.731, 1.133], [8.259, 4.434, 7.638], [5.182, 0.798, 8.262], [4.063, 5.555, 3.614], [1.14, 8.597, 13.012], [11.781, 0.942, 5.494], [4.905, 1.68, 4.189], [12.674, 0.852, 1.564], [12.471, 0.023, 9.215], [0.243, 4.763, 0.884], [3.568, 7.958, 9.143], [13.454, 2.444, 11.736], [7.16, 13.92, 10.975], [3.147, 0.034, 11.408], [2.683, 11.964, 8.446], [7.099, 7.93, 13.693], [10.72, 6.007, 0.535], [9.767, 2.79, 0.425], [6.557, 5.757, 10.66], [0.716, 8.368, 7.299], [5.224, 10.705, 11.594], [7.841, 9.99, 2.842], [10.362, 13.829, 12.552], [5.494, 13.525, 0.959], [1.336, 2.087, 8.462], [8.833, 13.433, 2.06], [9.694, 7.36, 10.907], [10.524, 10.259, 0.218], [13.874, 12.073, 12.727], [0.754, 4.499, 5.58]]}}, "run_times": ["melt and quench on a learned NEP in LAMMPS, and an anneal on PET-MAD-S 1.6, 6 runs (100 atoms): 1,103 to 1,279 s each on 4 vCPUs (AMD EPYC).", "r²SCAN+rVV10 relaxation in VASP, 6 runs (100 atoms): 438 to 1,616 s each on 16 vCPUs (AMD EPYC, Intel Xeon).", "r²SCAN response to a field in VASP, 4 runs (100 atoms): 1,262 to 2,016 s each on 16 vCPUs (AMD EPYC, Intel Xeon).", "r²SCAN+rVV10 force constants in VASP, 4 runs (100 atoms): 427 to 740 s each on 16 vCPUs (AMD EPYC, Intel Xeon).", "r²SCAN+rVV10 elastic constants in VASP, 6 runs (100 atoms): 859 to 1,267 s each on 16 vCPUs (AMD EPYC).", "HSE06 levels in VASP, 4 runs (100 atoms): 117 to 308 s each on 16 vCPUs (AMD EPYC, Intel Xeon).", "r²SCAN optical spectrum in VASP, 4 runs (100 atoms): 350 to 540 s each on 16 vCPUs (AMD EPYC, Intel Xeon)."]}